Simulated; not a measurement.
{"formula": "SrMn(PO4)2", "space_group": "C2/m", "property": "infrared spectrum", "method": {"name": "r²SCAN+U (U = 1.7 eV on Mn), from the harmonic vibrations at Γ and the Born charges, with those charges from Berry phases, and with the electronic permittivity in HSE06", "program": "dft", "known_error": "In our tests of r²SCAN on 200 measured infrared and Raman lines of 41 crystals, half of the frequencies were within 1.6% and nine in ten within 7%, soft ones worst, but no intensity was compared with a measurement; none of those tests was on a magnet."}, "notes": ["In our tests HSE06's electronic permittivity was 5% below the measured one in MnO, and 7 to 25% below PBEsol+U's in four oxides.", "By symmetry, the optical modes are 9Ag + 6Bg, seen in Raman spectra alone; and 7Au + 11Bu, seen in infrared spectra alone.", "Only a few kinds of bond are examined in naming a mode's motion, so it may also stretch others.", "The magnetic order has less symmetry than the atoms, and the modes are averaged over its domains, so any splitting that it causes is left out.", "The lines are at their harmonic, transverse frequencies. Stability away from Γ wasn't calculated. Intensities are areas, averaged over directions and for a mole of the formula as it's written. A relative one has the largest as 100, and is null where symmetry forbids the line. Brackets give the direction of the field that is absorbed. Only the main shares of the kinetic energy are given.", "The remaining notes are on the crystal's structure and ground state.", "In our tests on oxides, the gap in r²SCAN with a U missed measured ones by 0.5 eV on average, and was about as often too wide as too narrow.", "r²SCAN+U can choose the wrong magnetic order, or give one to a crystal that really has none."], "values": {"infrared_active_lines": 18, "strongest_line_cm-1": 897, "its_intensity_km_per_mol": 3662, "total_intensity_km_per_mol": 12404, "highest_polar_longitudinal_frequency_cm-1": 1194, "lines": [{"frequency_cm-1": 59, "symmetry": "Au (∥ b)", "relative_intensity": 3, "raman_active": false, "kinetic_energy": "Sr 62%, O 29%"}, {"frequency_cm-1": 97, "symmetry": "Bu (⊥ b)", "relative_intensity": 1, "raman_active": false, "kinetic_energy": "Sr 72%"}, {"frequency_cm-1": 123, "symmetry": "Bg", "relative_intensity": null, "raman_active": true, "kinetic_energy": "O 100%", "motion": "turns PO₄ groups"}, {"frequency_cm-1": 168, "symmetry": "Au (∥ b)", "relative_intensity": 0, "raman_active": false, "kinetic_energy": "O 79%", "motion": "turns PO₄ groups"}, {"frequency_cm-1": 174, "symmetry": "Bu (⊥ b)", "relative_intensity": 6, "raman_active": false, "kinetic_energy": "Sr 64%, O 27%"}, {"frequency_cm-1": 187, "symmetry": "Ag", "relative_intensity": null, "raman_active": true, "kinetic_energy": "O 74%, P 26%", "motion": "shifts PO₄ groups"}, {"frequency_cm-1": 224, "symmetry": "Bg", "relative_intensity": null, "raman_active": true, "kinetic_energy": "O 73%, P 27%", "motion": "shifts PO₄ groups"}, {"frequency_cm-1": 228, "symmetry": "Bu (⊥ b)", "relative_intensity": 4, "raman_active": false, "kinetic_energy": "O 75%", "motion": "turns PO₄ groups"}, {"frequency_cm-1": 237, "symmetry": "Ag", "relative_intensity": null, "raman_active": true, "kinetic_energy": "O 72%, P 28%", "motion": "shifts PO₄ groups"}, {"frequency_cm-1": 249, "symmetry": "Au (∥ b)", "relative_intensity": 0, "raman_active": false, "kinetic_energy": "O 99%", "motion": "turns PO₄ groups"}, {"frequency_cm-1": 300, "symmetry": "Bg", "relative_intensity": null, "raman_active": true, "kinetic_energy": "O 99%", "motion": "turns PO₄ groups"}, {"frequency_cm-1": 351, "symmetry": "Au (∥ b)", "relative_intensity": 31, "raman_active": false, "kinetic_energy": "Mn 53%, O 47%"}, {"frequency_cm-1": 361, "symmetry": "Bu (⊥ b)", "relative_intensity": 13, "raman_active": false, "kinetic_energy": "Mn 57%, O 36%"}, {"frequency_cm-1": 379, "symmetry": "Ag", "relative_intensity": null, "raman_active": true, "kinetic_energy": "O 82%, P 18%"}, {"frequency_cm-1": 419, "symmetry": "Bu (⊥ b)", "relative_intensity": 4, "raman_active": false, "kinetic_energy": "O 81%", "motion": "bends PO₄ groups"}, {"frequency_cm-1": 439, "symmetry": "Ag", "relative_intensity": null, "raman_active": true, "kinetic_energy": "O 99%", "motion": "bends PO₄ groups"}, {"frequency_cm-1": 458, "symmetry": "Au (∥ b)", "relative_intensity": 4, "raman_active": false, "kinetic_energy": "O 90%", "motion": "bends PO₄ groups"}, {"frequency_cm-1": 489, "symmetry": "Bg", "relative_intensity": null, "raman_active": true, "kinetic_energy": "O 100%", "motion": "bends PO₄ groups"}, {"frequency_cm-1": 496, "symmetry": "Bu (⊥ b)", "relative_intensity": 10, "raman_active": false, "kinetic_energy": "Mn 55%, O 36%"}, {"frequency_cm-1": 521, "symmetry": "Bu (⊥ b)", "relative_intensity": 12, "raman_active": false, "kinetic_energy": "O 71%, P 25%", "motion": "bends PO₄ groups"}, {"frequency_cm-1": 530, "symmetry": "Ag", "relative_intensity": null, "raman_active": true, "kinetic_energy": "O 68%, P 32%", "motion": "bends PO₄ groups"}, {"frequency_cm-1": 545, "symmetry": "Bg", "relative_intensity": null, "raman_active": true, "kinetic_energy": "O 63%, P 37%", "motion": "bends PO₄ groups"}, {"frequency_cm-1": 585, "symmetry": "Au (∥ b)", "relative_intensity": 0, "raman_active": false, "kinetic_energy": "O 54%, P 30%, Mn 16%", "motion": "bends PO₄ groups"}, {"frequency_cm-1": 647, "symmetry": "Ag", "relative_intensity": null, "raman_active": true, "kinetic_energy": "O 79%, P 21%", "motion": "bends PO₄ groups"}, {"frequency_cm-1": 668, "symmetry": "Bu (⊥ b)", "relative_intensity": 7, "raman_active": false, "kinetic_energy": "O 62%, P 26%", "motion": "bends PO₄ groups"}, {"frequency_cm-1": 897, "symmetry": "Au (∥ b)", "relative_intensity": 100, "raman_active": false, "kinetic_energy": "O 62%, P 37%", "motion": "stretches P–O antisymmetrically"}, {"frequency_cm-1": 942, "symmetry": "Bg", "relative_intensity": null, "raman_active": true, "kinetic_energy": "O 66%, P 34%", "motion": "stretches P–O antisymmetrically"}, {"frequency_cm-1": 945, "symmetry": "Bu (⊥ b)", "relative_intensity": 55, "raman_active": false, "kinetic_energy": "O 75%, P 24%", "motion": "stretches P–O antisymmetrically"}, {"frequency_cm-1": 976, "symmetry": "Ag", "relative_intensity": null, "raman_active": true, "kinetic_energy": "O 84%, P 16%", "motion": "stretches P–O"}, {"frequency_cm-1": 1018, "symmetry": "Bu (⊥ b)", "relative_intensity": 43, "raman_active": false, "kinetic_energy": "O 89%", "motion": "stretches P–O"}, {"frequency_cm-1": 1036, "symmetry": "Ag", "relative_intensity": null, "raman_active": true, "kinetic_energy": "O 84%, P 16%", "motion": "stretches P–O"}, {"frequency_cm-1": 1104, "symmetry": "Bu (⊥ b)", "relative_intensity": 43, "raman_active": false, "kinetic_energy": "O 59%, P 41%", "motion": "stretches P–O antisymmetrically"}, {"frequency_cm-1": 1184, "symmetry": "Ag", "relative_intensity": null, "raman_active": true, "kinetic_energy": "O 57%, P 43%", "motion": "stretches P–O antisymmetrically"}]}, "structure": {"cell": {"a": 7.866, "b": 5.122, "c": 7.31, "beta": 94.16}, "sites": [["Sr", "2a", 0, 0, 0], ["Mn", "2c", 0, 0, 0.5], ["P", "4i", 0.3686, 0, 0.7062], ["O", "4i", 0.2338, 0, 0.5455], ["O", "4i", 0.3086, 0, 0.8976], ["O", "8j", 0.017, 0.2535, 0.3115]], "relaxed_in": "r²SCAN+U (U = 1.7 eV on Mn)", "starting_structure": "a calculated one from the Open Quantum Materials Database"}, "ground_state": {"method": "r²SCAN+U", "program": "dft", "energy_above_hull_meV_per_atom": 0, "magnetic_order": "antiferromagnetic"}, "notes_on_the_results": {"notes": ["The Born charges, as means over directions and each element's atoms, are 2.69 for Sr, 4.21 for Mn, 4.26 for P and −1.93 for O. A line's dipole needn't follow from the mean Born charges, since their principal values run from 2.19 to 3.52 for Sr, from 3.06 to 4.96 for Mn, from 3.07 to 5.17 for P and from −3.91 to −0.75 for O."]}, "run_times": {"this_property": ["r²SCAN+U finite-difference Γ-point phonons with their ground state (24 atoms, 54 k-points, spin-polarised): 6.3 min on 16 vCPUs (AMD EPYC).", "r²SCAN+U single point with Berry-phase polarisation, 37 runs (24 atoms, 96 k-points, spin-polarised): 16 to 35 s each on 16 vCPUs (AMD EPYC), summing to 18 min.", "HSE06 single point (24 atoms, 16 k-points, spin-polarised): 44 s on 16 vCPUs (AMD EPYC).", "HSE06 DFPT permittivity and Born charges with their ground state (24 atoms, 16 k-points, further k-points of its own for the field's response, spin-polarised): 5.5 min on 32 vCPUs (AMD EPYC).", "Together these used 9.6 vCPU-hours."]}}